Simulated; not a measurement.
{"formula": "SnTe2Se6", "space_group": "C2/m", "property": "Bader charges", "method": {"name": "r²SCAN+rVV10, with Bader's analysis of the density", "program": "our DFT code", "known_error": "In our tests on over 100 crystals, our DFT code's and VASP's mean charges of an element differed by 0.01 e in the median, and by about 0.3 e at most, in perchlorates, where our DFT code's match a calculation with all the electrons."}, "notes": ["Sites are numbered by element in the order of the structure's list, and are given only where an element's atoms differ by 0.05 e or more.", "A Bader charge is not an oxidation state: in a salt it's usually smaller, and in an alloy it also counts how the atoms share the space.", "Our own script averages the atoms' charges, and gives any maximum of the density on a bond between two like atoms of a non-metal or metalloid to those atoms.", "The values leave out spin–orbit coupling."], "caution": "The crystal's structure or ground state is in some doubt; see the notes after the results.", "values": {"mean_charges_e": {"Sn": 1.34, "Te": 0.89, "Se": -0.52}, "charges_of_unlike_sites_e": {"Se1": -0.52, "Se2": -0.44, "Se3": -0.6}, "mean_basin_volumes_Å3": {"Sn": 17.1, "Te": 21.9, "Se": 30.9}}, "structure": {"cell": {"a": 16.757, "b": 3.902, "c": 7.707, "beta": 102.26}, "sites": [["Sn", "2a", 0, 0, 0], ["Te", "4i", 0.3341, 0, 0.6674], ["Se", "4i", 0.1657, 0, 0.0696], ["Se", "4i", 0.1604, 0, 0.5912], ["Se", "4i", 0.504, 0, 0.7532]], "relaxed_in": "r²SCAN+rVV10", "starting_structure": "a calculated one from the Alexandria database"}, "ground_state": {"method": "r²SCAN+rVV10", "program": "our DFT code", "energy_above_hull_meV_per_atom": 14, "magnetic_order": "none"}, "notes_on_the_results": {"notes": ["The remaining notes are on the crystal's structure and ground state.", "In r²SCAN+rVV10, a gap as narrow as this crystal's is often half the real one, or less."]}, "run_times": {"this_property": ["Our DFT code, r²SCAN+rVV10 single point with Bader charges (9 atoms, 160 k-points): 47 s on 4 vCPUs (AMD EPYC)."]}}